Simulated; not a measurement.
{"formula": "SrS3O9", "space_group": "P2_1", "property": "spin–orbit splittings at the band edges", "method": {"name": "r²SCAN with spin–orbit coupling", "program": "dft", "known_error": "In our tests on 11 semiconductors with no atom heavier than tellurium, r²SCAN's split-off energies were typically 5% under the measured ones (in Carrier and Wei, arXiv:cond-mat/0403409), while its gaps are usually too narrow, and its spin splittings have had only one test against measurement (Sakano et al., arXiv:1205.3005)."}, "notes": ["The bands, and so the gap, were made self-consistent with spin–orbit coupling, with no atom moved.", "Coordinates of k are in the reciprocal axes of the conventional cell.", "The remaining notes are on the crystal's structure and ground state.", "The gap in r²SCAN is typically 20 to 30% too narrow, by our tests."], "caution": "The crystal's structure or ground state is in some doubt; see the notes after the results.", "structure": {"cell": {"a": 7.148, "b": 7.63, "c": 8.639, "beta": 125.76}, "sites": [["Sr", "2a", 0.072, 0, 0.3409], ["S", "2a", 0.055, 1.0012, 0.7429], ["S", "2a", 0.3063, 0.3975, 0.2221], ["S", "2a", 0.4626, 0.8457, 0.178], ["O", "2a", 0.0729, 0.8232, 0.6951], ["O", "2a", 0.2013, 0.5246, 0.3095], ["O", "2a", 0.1754, 0.4395, 1.0213], ["O", "2a", 0.0475, 0.1339, 0.6187], ["O", "2a", 0.2781, 0.2213, 0.2657], ["O", "2a", 0.2167, 1.0451, 0.9436], ["O", "2a", 0.3544, 0.854, 0.2761], ["O", "2a", 0.335, 0.4553, 0.7405], ["O", "2a", 0.5417, 0.46, 0.332]], "relaxed_in": "r²SCAN", "starting_structure": "a calculated one from the Alexandria database"}, "values": {"r²SCAN_gap_without_the_coupling_eV": 3.75, "r²SCAN_gap_with_the_coupling_eV": 3.74, "valence_top_at": "zone-boundary point k = (0, 0, 0.5)", "conduction_bottom_at": "near k = (0.42, 0, −0.42)", "valence_spin_splitting_meV": 0, "valence_spin_splitting_coefficient_α_eV_Å": "under 0.05", "conduction_spin_splitting_meV": 0}, "ground_state": {"method": "r²SCAN", "program": "dft", "energy_above_hull_meV_per_atom": 21, "magnetic_order": "none"}, "notes_on_the_results": {"notes": ["Without the coupling, neither edge is a threefold level that lies clear of the other bands, so no split-off energy is given.", "Spins at the valence edge: the band's two branches lie within 1 meV of each other. Near the zone-boundary point k = (0, 0, 0.5) they have no splitting that is linear in k, or one with a coefficient under 0.05 eV Å. The fit gives about 0.005, which is too small to be resolved here.", "Spins at the conduction edge: the band's two branches lie within 1 meV of each other. The edge lies 0.076 Å⁻¹ from the zone-boundary point k = (0.5, 0, −0.5), where time reversal makes them meet, and 1.9 meV lower than the band there. That is more than the splitting, so the edge has been moved by something else, and no linear coefficient describes it.", "The remaining notes are on the crystal's structure and ground state.", "The crystal's relaxation moved far from the starting structure."]}, "run_times": {"this_property": ["r²SCAN+SOC single point with band energies (26 atoms, 30 k-points, with a search for the band edges over many further k-points): 3.1 min on 16 vCPUs (AMD EPYC)."]}}